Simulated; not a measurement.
{"formula": "Tl2CuAsO4", "space_group": "P2_1", "property": "effective masses", "method": {"name": "r²SCAN without spin–orbit coupling or phonons, as the bare bands' conductivity masses, averaged over each edge's carriers at 300 K", "program": "The DFT code and BoltzTraP2 26.3.1", "known_error": "We have no test on bands as narrow as its holes', whose masses depend strongly on the functional, and whose real carriers often hop as small polarons, while in our tests the electrons' masses of 12 semiconductors were 8% off HSE06's."}, "notes": ["A carrier's mass is the harmonic mean over directions.", "The distance to the next band is the least at one k-point, among the states within 0.1 eV of the edge.", "Spin–orbit coupling on its heavy atoms can change the masses markedly.", "Values are capped at 50 mₑ. A heavier mass is only rough, and the interpolation's noise can make it far too light.", "Coordinates of k are in the reciprocal axes of the conventional cell.", "The remaining notes are on the crystal's structure and ground state.", "r²SCAN binds monovalent Cu in oxides too weakly against divalent Cu and the metal, by about 0.1 eV for each Cu atom in our test against measurement. So it makes Cu₂O unstable against CuO and Cu, though the real one is stable.", "r²SCAN puts Cu's and Ag's filled d levels too high, so such a compound's gap is typically 0.8 to 1.5 eV too narrow, and can close.", "With spin–orbit coupling a gap in r²SCAN is usually too narrow, so it needn't be nearer the real one than the gap without."], "caution": "Some of these results are doubtful; see the notes after them.", "values": {"electron_mass_mₑ": 0.72, "electron_masses_by_direction_mₑ": {"at 7° from [10−1]": 0.47, "along b": 0.73, "at 25° from [101]": 1.5}, "electron_density_of_states_mass_mₑ": 1.4, "effective_density_of_conduction_states_at_300_K_per_cm3": 4.1e+19, "conduction_bottom_at": "near k = (0.5, 0.37, −0.5)", "distance_to_the_next_conduction_band_eV": 0.04, "hole_mass_mₑ": 3.7, "hole_masses_by_direction_mₑ": {"along b": 1.4, "at 2° from the normal to the bc plane": 14, "at 2° from c": "over 50"}, "hole_density_of_states_mass_mₑ": 5.8, "effective_density_of_valence_states_at_300_K_per_cm3": 3.5e+20, "valence_top_at": "zone-boundary point k = (0, 0, 0.5)", "distance_to_the_next_valence_band_eV": 0.47}, "structure": {"cell": {"a": 6.283, "b": 5.243, "c": 8.672, "beta": 98.08}, "sites": [["Tl", "2a", 0.1749, -0.0332, 0.1708], ["Tl", "2a", 0.2778, 0.5, 0.5023], ["Cu", "2a", 0.4001, 0.3792, 0.9934], ["As", "2a", 0.2153, 1.003, 0.7658], ["O", "2a", 0.0415, 0.8876, 0.8799], ["O", "2a", 0.1301, 0.959, 0.5751], ["O", "2a", 0.2384, 0.3286, 0.7997], ["O", "2a", 0.5323, 0.3781, 0.1952]], "relaxed_in": "r²SCAN", "starting_structure": "a calculated one from the Materials Project"}, "ground_state": {"method": "r²SCAN", "program": "dft", "energy_above_hull_meV_per_atom": 29, "magnetic_order": "none"}, "notes_on_the_results": {"notes": ["Holes, whose edge lies at the zone-boundary point k = (0, 0, 0.5): 1.38 mₑ along b, 13.6 at 2° from the normal to the bc plane and 54 at 2° from c, with a harmonic mean of 3.68. Their density-of-states mass, with all bands and valleys, is 5.85 mₑ. At the edge's own wavevector, the next band lies 0.73 eV lower. Among the states within 0.1 eV of the edge, that vertical distance falls to about 0.47 eV.", "HSE06 puts the valence top at Γ, so the holes' masses may differ from these.", "The remaining notes are on the crystal's structure and ground state.", "The crystal's relaxation moved far from the starting structure.", "Another structure of this formula, one from the Materials Project in space group P2_1/c, lies 11 meV per atom below the crystal."]}, "run_times": {"this_property": ["r²SCAN single point with band energies, 6 runs (16 atoms, 36 k-points): from 12 s (bands at 63 k-points) to 43 s (bands at 288 k-points) on 16 vCPUs, summing to 2.7 min.", "r²SCAN single point with band energies (16 atoms, 36 k-points, bands at 1 k-point): 15 s on 4 vCPUs (AMD EPYC).", "BoltzTraP2, band interpolation and Boltzmann transport (16 atoms, 3 bands, 685 irreducible k-points): 22 s on 4 vCPUs (AMD EPYC).", "Together these used 45 vCPU-minutes."]}}